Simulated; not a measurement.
{"formula": "LaV3O9", "space_group": "P2_1/m", "property": "point defect", "of": {"defect": "Tb on La's site"}, "method": {"name": "r²SCAN supercell at one k-point, searched from several starting structures in PBEsol, relaxed in VASP, given its energies by single points in our DFT code, corrected for its size, and set against HSE06's band edges, with the 4f electrons of Tb held in the core, as many as Tb³⁺ has", "program": "VASP 6.6.1 for the supercells' structures, with our DFT code for their energies, our DFT code for the band edges and the permittivity, and pydefect 0.10.1 for the correction", "known_error": "This sort of defect wasn't checked systematically, but donors' levels deeper than 0.1 eV were 0.4 eV from measured ones on average, and anion vacancies' 0.6 eV; any level at which the 4f shell of Tb gains or loses an electron is missing, and so is any charge that needs one; formation energies were 0.5 eV off for Schottky and Frenkel pairs, nearly all in halides, and a like calculation of neutral oxygen vacancies was 0.8 eV off. All those tests but the oxygen vacancies' had VASP's energies for the supercells, and not our DFT code's. The cells weren't relaxed again in our DFT code, which would usually change the energies only slightly."}, "notes": ["Charges from +2 to −2 were calculated, in a supercell of 78 atoms whose images lie 9.5 Å apart. There, at one mean-value k-point, away from Γ, VASP relaxed 14 defect structures with PBEsol, and then, with r²SCAN, the best at each charge that the defect held. A relaxation stops, often at its first step in the second functional, once it is predicted to gain under 4 meV more in the first or 8 meV in the second, and that gain is counted. One that runs out of steps may have up to 50 meV left. The size correction (after Kumagai and Oba) uses a static permittivity of 10 to 20 by axis.", "The 4f electrons of Tb are held in the core, so any band edge, level or trapping that they would bring is left out.", "O₂ is taken as no richer than at 1000 K and 1 bar, and all else is at 0 K.", "The remaining notes are on the crystal's structure and ground state.", "In our tests on thirteen oxides of pentavalent V, the gap in r²SCAN was from 13% narrower than the measured one to 30% wider, and more often wider."], "caution": "Some of these results are doubtful; see the notes after them.", "structure": {"cell": {"a": 4.974, "b": 9.489, "c": 7.44, "beta": 100.25}, "sites": [["La", "2e", 0.0784, 0.25, 0.0009], ["V", "2e", 0.7358, 0.25, 0.3487], ["V", "4f", 0.4441, 0.5725, 0.3011], ["O", "2e", 0.0654, 0.25, 0.3532], ["O", "2e", 0.6141, 0.25, 0.125], ["O", "2e", 0.7165, 0.25, 0.723], ["O", "4f", 0.2227, 0.0089, 0.1442], ["O", "4f", 0.2817, 0.1096, 0.7815], ["O", "4f", 0.3883, 0.5926, 0.5598]], "relaxed_in": "r²SCAN", "starting_structure": "a calculated one from the Materials Project"}, "values": {"host_band_gap_eV": 4.2, "stable_charges": [0], "further_charges_may_be_stable": true, "transition_levels": [], "formation_energy_with_fermi_level_at_valence_band_top_eV": {"0": 0.66}, "formation_energy_with_fermi_level_in_mid_gap_eV": 0.66, "growth_for_these_energies": {"favours_the_defect": "most", "chemical_potentials_from_elements_at_0_K_eV": {"Tb": -9.54, "La": -9.4}, "in_equilibrium_with": ["the phases into which the crystal would decompose, in its place", "solid V₂O₅ from our own calculations", "solid TbVO₄ from the Materials Project"]}}, "ground_state": {"method": "r²SCAN", "program": "our DFT code", "energy_above_hull_meV_per_atom": 14, "magnetic_order": "none"}, "notes_on_the_results": {"notes": ["Aligned by the mean electrostatic potential, HSE06's valence-band top lies 0.69 eV below r²SCAN's, and its conduction-band bottom 0.62 eV above r²SCAN's, whose gap is 2.89 eV with the supercell's settings. Unless it is said below, a deep level stays put while those edges move, so its depth changes by that edge's shift.", "The formation energies and levels are from single points in our DFT code with r²SCAN, at the same k-point, on the structures that VASP relaxed: the perfect cell's and the defect's at charges of +2, +1 and 0, and also as the trapped hole distorts it. The elements' energies are our DFT code's too, as the chemical potentials are. The structures, the spins, the orbitals that decide which states count and the relaxation that follows a capture are VASP's. So are r²SCAN's own gap and band edges above. Our DFT code holds the 4f electrons of Tb in the core too, with an f projector that was set by agreement with VASP.", "At a charge of 0, it has 10 O at 2.34 to 3.06 Å, where La had 10 O at 2.46 to 2.98 Å. At a charge of +2, it has 10 O at 2.35 to 3.06 Å, where La had 10 O at 2.46 to 2.98 Å.", "These energies put the crystal 15 meV per atom above its competing phases of other formulas, which is within the functional's error, so it is taken as level with them, which narrows the chemical potentials' range or fixes them.", "The following capture's numbers are only for information, and aren't settled, since the energy of one of its two charges isn't. At a charge of +1 the defect can capture an electron from the conduction-band bottom, which frees 3.59 eV. The atoms then move, by 4.8 amu^½ Å in mass-weighted distance, and give 0.75 eV to phonons, so the emission peaks at 2.84 eV. Of that relaxation, 0.27 eV is the correction for the cell's size, mostly for the ions' polarisation beyond it. The motion and its forces are only those within the cell. By the forces that set off that motion, the phonons' mean energy is 60 meV, and so the Huang–Rhys factor is 12. That makes the band 0.50 eV wide at half its height in the cold, and 0.55 eV at 300 K. The two states' parabolas cross 2.7 eV up, which is the classical barrier to capture without light. Any error in HSE06's gap passes into these energies. This capture is at the level (+1/0), 0.61 eV above the valence-band top and 3.59 eV below the conduction-band bottom. That isn't among the levels above, since the state at a charge of +1 misses being stable by 0.26 eV where it comes nearest. In that state the hole traps itself. It is shared by two O, which close from 2.84 to 2.53 Å and hold 26% of its orbital each.", "At a charge of +2, but for the move of the valence-band top to HSE06's, holes are bound hardly more deeply than in the perfect crystal, if at all, and may lie on the host. So that charge isn't counted. The charge +1 misses being stable by 0.26 eV. But its hole is taken to move with the valence-band top from r²SCAN to HSE06, which adds 0.69 eV, while those at +2 aren't, in much the same structure. So it may be stable, and its energy and levels aren't settled. Whether a charge more positive than 0 is stable isn't known, since that turns on an energy that this method can't give.", "These numbers aren't settled, and are only for information. With the Fermi level at the valence-band top, the formation energy came out at −1.09 eV at a charge of +2 and 0.05 eV at +1. A localised carrier's energy is from an orbital of the distorted cell without it, and moves with its band edge from r²SCAN to HSE06. Counted from the valence-band top, the runs put the level (+2/0) at 0.88 eV.", "An electron that might trap itself beside it wasn't sought. This Tb has no valence electron left to give once the defect's charge is 0, so at +2 the further holes are on the host's atoms, some of which may have formed a new bond. Only the nearest neighbours are listed, so longer bonds may be left out. In such a compound of V, HSE06's gap may be too wide as well as too narrow, and the levels' depths err with it. The edges' error also passes into the formation energies of charged states, and of those with a shallow or localised carrier."]}, "run_times": {"this_property": ["Our DFT code, r²SCAN single point, 2 runs: 10 s (26 atoms, 24 k-points) and 87 s (78 atoms, 1 k-point) on 4 vCPUs.", "Our DFT code, r²SCAN single point, 4 runs (78 atoms, 1 k-point): from 27 s to 52 s (spin-polarised, charged cell) on 16 vCPUs (Intel Xeon), summing to 2.2 min.", "Our DFT code, HSE06 single point with band energies (26 atoms, 24 k-points, bands at 3 k-points): 2.2 min on 16 vCPUs (AMD EPYC).", "Our DFT code, r²SCAN single point with band energies (26 atoms, 63 k-points, bands at 4 k-points): 9 s on 16 vCPUs (AMD EPYC).", "Our DFT code, r²SCAN single point with band energies (26 atoms, 63 k-points, bands at 13 k-points): 51 s on 4 vCPUs (Intel Xeon).", "Our DFT code, r²SCAN DFPT Γ-point phonons, permittivity and Born charges with their ground state (26 atoms, 48 k-points, further k-points of its own for the field's response): 98 s on 16 vCPUs (AMD EPYC).", "pydefect, finite-size charge corrections, 24 runs: 1 to 7 s each on 4 vCPUs (AMD EPYC), summing to 71 s.", "Its runs, timed or not, include those on the perfect crystal, and any on an element, but not those behind its hull of competing phases."]}}